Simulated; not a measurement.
{"subject": "Diffusion of one C adatom on bare TiN(100)", "series": ["Adatoms on bare TiN(100), in which the adatom changes", "C adatoms on bare faces of compounds and semiconductors, in which the substrate changes"], "substrate": "The cell has Ti₃₆N₃₆ and one adatom, in 8.96 × 8.96 Å at 90°, and is 21.9 Å high. The slab was cut from the bulk crystal, with 4 atomic layers. The lowest 2 are held at the bulk's places. Its lattice constants are r²SCAN+rVV10's. The clean slab was relaxed in each semilocal method, also from one random shake, which found nothing lower by over 0.02 eV.", "method": {"r²SCAN+rVV10": "Plane-wave PAW in the DFT code, with a cutoff of 510 eV (the middle of a smooth one), 4 × 4 k-points shifted off Γ, Gaussian smearing of 0.15 eV extrapolated to zero, and a dipole correction. Sites and saddles were run without spin, unless a test of each found a lower magnetic state. Each site and saddle is converged to 0.03 eV/Å on DFT's own forces, and each saddle's DFT curvature along its path is negative or nearly zero, unless a doubt says otherwise. Forces had an SCF tolerance of 1e-6 eV an atom, which is looser than the default. Each energy had the default, and the program's search for lower electronic states.", "rev-vdW-DF2": "Converged in the same way in the same cell, with a cutoff of 510 eV. Its points began at r²SCAN+rVV10's, and it had no search of its own for other sites or paths.", "RPBE": "Converged in the same way in the same cell, with a cutoff of 510 eV. Its points began at r²SCAN+rVV10's, and it had no search of its own for other sites or paths.", "search": "The learned potential PET-MAD-S v1.6.0, corrected to this case's 9 r²SCAN+rVV10 points, proposed the structures. From 6 unlike places it found 2 sites and traced 1 path between sites. Exchange with the surface's atoms isn't covered. Every energy here is DFT's, but which sites a saddle joins, and the stability of each point in other directions, rest on that corrected potential.", "left_out": "The energies have no zero-point or thermal part, and no spin–orbit coupling. The cell is neutral, and the surface has no defects but those named."}, "known_errors": ["Against 87 measured barriers on flat faces, mostly of metals, r²SCAN+rVV10's median error is 26% (0.08 eV), more often too high than too low, which misses our mark of 20%. Between cases that share an adatom or a substrate and differ by over 0.1 eV, it has the right order in 169 of 186 pairs, with a mean error of 47% of the mean difference. The measurements have errors too, and those of different laboratories sometimes differ severalfold. Only 9 of them aren't on metals (Ge(001), Si(001), TiO2(110), graphene), and there the median error is 31% (0.09 eV), or 26% in PBEsol.", "Against 26 measured adsorption energies of metal atoms, nearly all on metals, r²SCAN+rVV10's median error is 26% (0.53 eV; always guessing the measured median gives 15%), and it binds too strongly in 21. That misses our mark of 10%.", "A harder search from other starts, begun on another potential, was made for 19 random cases of this sort (4 slower ones, on the less symmetric faces above all, had not ended, and may do worse). It changed 1 of 18 barriers by over 0.03 eV (+0.12 eV), and 3 more had a value in only one of the searches. Rearranged structures are only met by chance, and it met one over 0.1 eV below the usual search's lowest in 4 of those cases. In one its lowest site was 0.1 eV (3%) lower.", "Thicker or wider slabs of this sort weren't tried with an adatom."], "meanings": "An adsorption energy is from the clean slab and the free atom, and is negative where the atom binds. A barrier for hopping is the highest saddle on the lowest route that was found from the adatom's lowest site to a copy of it, less that site's energy. A structure counts as rearranged, and not as a site, if an atom of the slab has left its place, or if the adatom lies over 2 Å below where it would touch the slab from above (by covalent radii).", "doubts": ["Some of these results are doubtful; see the notes after them."], "energies_eV": {"barrier for hopping, in the easiest direction": {"r²SCAN+rVV10": 1.536, "rev-vdW-DF2": 1.383, "RPBE": 1.32}, "adsorption energy": {"r²SCAN+rVV10": -5.543, "rev-vdW-DF2": -5.607, "RPBE": -5.094}}, "agreement_between_methods": ["The barrier for hopping spans 0.216 eV among these 3 methods, or 15% of their mean size.", "The adsorption energy spans 0.513 eV among these 3 methods, or 9% of their mean size.", "They agree on the sign of each energy that more than one of them gives."], "rates_per_second": {"about": "At 25, 100, 250 and 400 °C, for crossing one copy of that saddle from the site that its barrier counts from, by transition-state theory with no tunnelling or recrossing. Every method takes r²SCAN+rVV10's prefactors, which treat the adatom alone, on a held slab, as a quantum harmonic oscillator. The prefactors haven't been checked against measurements, and an error of 0.1 eV in a barrier changes a rate 49-fold at 25 °C and 5.6-fold at 400 °C.", "hopping, in the easiest direction": {"prefactor": "6.0e12, 5.5e12, 5.1e12, 4.9e12 (from vibrations of 7.1, 7.1 and 28.7 THz at the site, and 16.7 and 18.6 THz across the saddle)", "r²SCAN+rVV10": "6.5e-14, 9.9e-9, 8.2e-3, 1.6e1", "rev-vdW-DF2": "2.5e-11, 1.2e-6, 2.4e-1, 2.2e2", "RPBE": "2.9e-10, 8.2e-6, 9.8e-1, 6.5e2", "fastest_over_slowest": "4.5e3, 8.3e2, 1.2e2, 41"}}, "routes_in_r²SCAN+rVV10": {"barrier for hopping, in the easiest direction": "Routes of this height span the whole plane. On the corrected potential one of them has 1 move, of 3.0 Å, and advances by (-3.0, 0.0) Å."}, "sites_and_saddles_in_r²SCAN+rVV10": {"lowest site": {"nearest_neighbours_A": "1 N at 1.32, 4 Ti at 2.45", "height_over_the_clean_slab's_outermost_atom_A": 1.08, "most_displaced_atom_of_the_slab": "N, by 0.24 Å", "adatom's_Bader_charge_e": -0.22, "adatom's_Hirshfeld_moment_muB": 0.0, "change_in_the_work_function_eV": 0.72, "atoms_around_the_adatom_A": "C 0.00 0.00 0.00; N 0.00 0.00 -1.32; Ti 1.53 -1.53 -1.15; Ti 1.52 1.53 -1.15; Ti -1.53 -1.53 -1.15; Ti -1.53 1.53 -1.15; N 3.00 0.00 -1.10; N 0.00 -3.00 -1.10; N 0.00 3.00 -1.10; N -3.00 0.00 -1.10; Ti 0.00 0.00 -3.23; N 1.50 -1.50 -3.21; N 1.50 1.50 -3.21; N -1.50 -1.50 -3.21; N -1.50 1.50 -3.21"}, "saddle of the hop": {"energy_over_the_lowest_site_eV": 1.536, "nearest_neighbours_A": "1 N at 1.68, 1 N at 1.69, 2 Ti at 2.03", "height_over_the_clean_slab's_outermost_atom_A": 1.02, "most_displaced_atom_of_the_slab": "Ti, by 0.19 Å", "adatom's_Bader_charge_e": -0.38, "adatom's_Hirshfeld_moment_muB": 0.0, "change_in_the_work_function_eV": 0.57, "adatom's_rough_share_of_the_motion_along_the_path": 0.78, "atoms_around_the_adatom_A": "C 0.00 0.00 0.00; N 1.35 0.00 -1.01; N -1.35 0.00 -1.01; Ti 0.00 -1.68 -1.13; Ti 0.00 1.68 -1.13; Ti 1.46 0.00 -3.14; Ti -1.46 0.00 -3.14; N 0.00 1.52 -3.18; N 0.00 -1.52 -3.18; N 1.51 3.02 -1.03; N -1.51 3.02 -1.03; N 1.51 -3.02 -1.03; N -1.51 -3.02 -1.03; Ti 3.01 -1.50 -1.16; Ti 3.01 1.50 -1.16; Ti -3.01 1.50 -1.16; Ti -3.01 -1.50 -1.16"}}, "clean_surface": {"work_function_eV": {"r²SCAN+rVV10": 2.79, "rev-vdW-DF2": 3.18, "RPBE": 2.71}, "top_layer's_d_band_centre_from_the_Fermi_level_eV": {"r²SCAN+rVV10": {"Ti": 0.83}}}, "free_atom": {"moment_muB": {"r²SCAN+rVV10": 2.0, "rev-vdW-DF2": 2.0, "RPBE": 2.0}}, "notes_on_the_results": {"doubts": ["For the clean slab, the program warned in r²SCAN+rVV10 that it couldn't rule out a lower magnetic state."]}, "run_times": ["r²SCAN+rVV10 relaxation of a clean slab (72 atoms): 568 s on 16 vCPUs (AMD EPYC).", "search for sites and paths on the learned potential PET-MAD-S v1.6.0 (73 atoms): 63 s on 8 vCPUs (Intel Xeon).", "r²SCAN+rVV10 single points that steer the search in the DFT code (73 atoms): 218 s on 16 vCPUs (AMD EPYC).", "search for sites and paths on the learned potential PET-MAD-S v1.6.0, corrected to the DFT points so far, 2 runs (73 atoms): 95 to 179 s each on 8 vCPUs (AMD EPYC, Intel Xeon).", "r²SCAN+rVV10 points that settle a minimum, and its search for lower states, in the DFT code (73 atoms): 374 s on 16 vCPUs (AMD EPYC).", "r²SCAN+rVV10 points that settle a saddle, and its search for lower states, in the DFT code (73 atoms): 1,048 s on 16 vCPUs (Intel Xeon).", "r²SCAN+rVV10 single point of a clean slab, with the search for lower states, in the DFT code (72 atoms): 603 s on 16 vCPUs (AMD EPYC).", "r²SCAN+rVV10 states of a free atom in the DFT code (1 atoms): 70 s on 8 vCPUs (Intel Xeon).", "r²SCAN+rVV10 single points for the adatom's vibrations in the DFT code, 2 runs (73 atoms): 323 to 685 s each on 16 vCPUs (Intel Xeon).", "rev-vdW-DF2 relaxation of a clean slab, 2 runs (72 atoms): 22 to 269 s each on 16 vCPUs (AMD EPYC).", "rev-vdW-DF2 single point of a clean slab, with the search for lower states, in the DFT code (72 atoms): 230 s on 16 vCPUs (AMD EPYC).", "rev-vdW-DF2 states of a free atom in the DFT code (1 atoms): 228 s on 8 vCPUs (AMD EPYC 9755).", "rev-vdW-DF2 points that settle a minimum, and its search for lower states, in the DFT code (73 atoms): 499 s on 16 vCPUs (AMD EPYC 9755).", "rev-vdW-DF2 points that settle a saddle, and its search for lower states, in the DFT code (73 atoms): 405 s on 16 vCPUs (Intel Xeon 6975P-C).", "RPBE relaxation of a clean slab, 2 runs (72 atoms): 26 to 219 s each on 16 vCPUs (AMD EPYC).", "RPBE single point of a clean slab, with the search for lower states, in the DFT code (72 atoms): 207 s on 16 vCPUs (AMD EPYC).", "RPBE states of a free atom in the DFT code (1 atoms): 128 s on 8 vCPUs (AMD EPYC 9755).", "RPBE points that settle a minimum, and its search for lower states, in the DFT code (73 atoms): 312 s on 16 vCPUs (Intel Xeon).", "RPBE points that settle a saddle, and its search for lower states, in the DFT code (73 atoms): 822 s on 16 vCPUs (Intel Xeon)."]}